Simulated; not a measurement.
{"formula": "Li2CaSiO4", "space_group": "I-42m", "property": "band gap", "method": {"name": "HSE06, without phonons or spin–orbit coupling, but for the values that name the coupling", "program": "dft"}, "notes": ["Coordinates of k are in the reciprocal axes of the conventional cell."], "values": {"band_gap_eV": 7.23, "gap_type": "indirect", "valence_top_at": "zone-boundary point k = (0, 0, 1)", "conduction_bottom_at": "Γ", "least_direct_gap_eV": 7.72, "least_direct_gap_at": "Γ", "band_gap_with_spin_orbit_eV": 7.23}, "structure": {"cell": {"a": 5.029, "c": 6.459}, "sites": [["Li", "4d", 0, 0.5, 0.25], ["Ca", "2a", 0, 0, 0], ["Si", "2b", 0, 0, 0.5], ["O", "8i", 0.1905, 0.1905, 0.3571]], "relaxed_in": "r²SCAN", "starting_structure": "a measured one from the Crystallography Open Database"}, "ground_state": {"method": "r²SCAN", "program": "dft", "energy_above_hull_meV_per_atom": 0, "band_gap_eV": 6.22, "magnetic_order": "none"}, "notes_on_the_results": {"notes": ["Spin–orbit coupling doesn't change the gap in r²SCAN on this structure, and so is taken not to change HSE06's."], "on_the_method": {"known_error": "In our tests on 19 crystals other than halides to which it gave over 6 eV, HSE06 missed the measured gap, mostly an edge of absorption, by 0.65 eV on average, and was usually too narrow."}}, "run_times": {"this_property": ["HSE06 single point with band energies (8 atoms, 75 k-points, bands at 4 k-points): 10 s on 16 vCPUs (AMD EPYC).", "r²SCAN+SOC single point with band energies (8 atoms, 5×5×5 k-mesh, with a search for the band edges over many further k-points): 9 s on 16 vCPUs (AMD EPYC).", "Together these used 5.1 vCPU-minutes.", "Of these, the runs added for a study of the band edges with spin–orbit coupling (methods run: r²SCAN+SOC) used 2.4 vCPU-minutes.", "A calculation may also rest on runs that weren't added for it."]}}